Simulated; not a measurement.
{"formula": "RbNaCu2F8", "space_group": "I-4", "property": "effective masses", "method": {"name": "r²SCAN without spin–orbit coupling or phonons, as the bare bands' conductivity masses, averaged over each edge's carriers at 300 K", "program": "The DFT code and BoltzTraP2 26.3.1"}, "notes": ["A carrier's mass is the harmonic mean over directions.", "The distance to the next band is the least at one k-point, among the states within 0.1 eV of the edge.", "Spin–orbit coupling splits a degenerate valence top, and can make the holes' density-of-states mass lighter.", "Values are capped at 50 mₑ. A heavier mass is only rough, and the interpolation's noise can make it far too light.", "Coordinates of k are in the reciprocal axes of the conventional cell.", "The remaining notes are on the crystal's structure and ground state.", "In our tests on oxides and fluorides of Cu or Ag that is beyond divalent, the gap in r²SCAN was typically 45 to 65% narrower than HSE06's, which may itself be too wide."], "caution": "Some of these results are doubtful; see the notes after them.", "values": {"electron_mass_mₑ": 12, "electron_masses_by_direction_mₑ": {"in the ab plane": 7.8, "along c": "over 50"}, "electron_density_of_states_mass_mₑ": 14, "effective_density_of_conduction_states_at_300_K_per_cm3": 1.3e+21, "conduction_bottom_at": "zone-boundary point k = (0.5, 0.5, 0.5)", "distance_to_the_next_conduction_band_eV": 0.07, "hole_mass_mₑ": 16, "hole_masses_by_direction_mₑ": {"in the ab plane": 12, "along c": 40}, "hole_density_of_states_mass_mₑ": 20, "effective_density_of_valence_states_at_300_K_per_cm3": 2.2e+21, "valence_top_at": "zone-boundary point k = (0, 0, 1)", "distance_to_the_next_valence_band_eV": 0.0}, "structure": {"cell": {"a": 5.8, "c": 9.651}, "sites": [["Rb", "2a", 0, 0, 0], ["Na", "2c", 0, 0.5, 0.25], ["Cu", "2b", 0, 0, 0.5], ["Cu", "2d", 0, 0.5, 0.75], ["F", "8g", 0.0055, 0.3001, 0.4873], ["F", "8g", 0.1674, 0.2465, 0.7544]], "relaxed_in": "r²SCAN", "starting_structure": "a calculated one from the Alexandria database"}, "ground_state": {"method": "r²SCAN", "program": "dft", "energy_above_hull_meV_per_atom": 79, "magnetic_order": "none"}, "notes_on_the_results": {"notes": ["Electrons, whose edge lies at the zone-boundary point k = (0.5, 0.5, 0.5): 7.80 mₑ in the ab plane and 11000 along c, with a harmonic mean of 11.7. Their density-of-states mass, with all bands and valleys, is 13.9 mₑ. At the edge's own wavevector, the next band lies 1.14 eV higher. Among the states within 0.1 eV of the edge, that vertical distance falls to about 0.07 eV.", "Two bands meet at the valence top, to within 5 meV.", "The gap of these bands, 1.54 eV, is well under HSE06's with spin–orbit coupling, 3.55, but HSE06 can overstate the gaps of such compounds, so either may be the nearer."], "on_the_method": {"known_error": "We have no test on bands as narrow as its electrons' and holes', whose masses depend strongly on the functional, and whose real carriers often hop as small polarons."}}, "run_times": {"this_property": ["r²SCAN single point with band energies, 2 runs (12 atoms, 4×4×4 k-mesh): 23 s (bands at 48 k-points) and 24 s (bands at 54 k-points) on 4 vCPUs (Intel Xeon).", "r²SCAN single point with band energies, 3 runs (12 atoms, 4×4×4 k-mesh): from 18 s (bands at 223 k-points) to 33 s (bands at 320 k-points) on 16 vCPUs (Intel Xeon), summing to 76 s.", "BoltzTraP2, band interpolation and Boltzmann transport (12 atoms, 7 bands, 285 irreducible k-points): 6 s on 4 vCPUs (AMD EPYC).", "Together these used 24 vCPU-minutes."]}}